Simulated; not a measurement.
{"formula": "BaBi2Mo4O16", "space_group": "C2/c", "property": "infrared spectrum", "method": {"name": "r²SCAN, from the harmonic vibrations at Γ and the Born charges", "program": "dft", "known_error": "In our tests of r²SCAN on 200 measured infrared and Raman lines of 41 crystals, half of the frequencies were within 1.6% and nine in ten within 7%, soft ones worst, but no intensity was compared with a measurement."}, "notes": ["By symmetry, the optical modes are 34Ag + 35Bg, seen in Raman spectra alone; and 33Au + 33Bu, seen in infrared spectra alone.", "Only a few kinds of bond are examined in naming a mode's motion, so it may also stretch others.", "The lines are at their harmonic, transverse frequencies. Stability away from Γ wasn't calculated. Intensities are areas, averaged over directions and for a mole of the formula as it's written. A relative one has the largest as 100, and is null where symmetry forbids the line. Brackets give the direction of the field that is absorbed. Only the main shares of the kinetic energy are given.", "The values leave out spin–orbit coupling.", "The remaining notes are on the crystal's structure and ground state.", "With spin–orbit coupling a gap in r²SCAN is usually too narrow, so it needn't be nearer the real one than the gap without."], "caution": "Some of these results are doubtful; see the notes after them.", "values": {"infrared_active_lines": 66, "strongest_line_cm-1": 670, "its_intensity_km_per_mol": 3898, "total_intensity_km_per_mol": 22180, "highest_polar_longitudinal_frequency_cm-1": 975, "lines": [{"frequency_cm-1": 27, "symmetry": "Au (∥ b)", "relative_intensity": 0, "raman_active": false, "kinetic_energy": "Bi 46%, Mo 33%, O 21%"}, {"frequency_cm-1": 28, "symmetry": "Bu (⊥ b)", "relative_intensity": 0, "raman_active": false, "kinetic_energy": "Bi 62%, Mo 22%"}, {"frequency_cm-1": 41, "symmetry": "Au (∥ b)", "relative_intensity": 0, "raman_active": false, "kinetic_energy": "Bi 43%, Mo 33%, O 21%"}, {"frequency_cm-1": 45, "symmetry": "Ag", "relative_intensity": null, "raman_active": true, "kinetic_energy": "Mo 36%, Ba 30%, O 22%", "motion": "shifts MoO₄ groups"}, {"frequency_cm-1": 46, "symmetry": "Bg", "relative_intensity": null, "raman_active": true, "kinetic_energy": "Ba 48%, Mo 20%, Bi 17%"}, {"frequency_cm-1": 54, "symmetry": "Bg", "relative_intensity": null, "raman_active": true, "kinetic_energy": "Bi 68%"}, {"frequency_cm-1": 56, "symmetry": "Au (∥ b)", "relative_intensity": 8, "raman_active": false, "kinetic_energy": "Bi 52%, Mo 21%"}, {"frequency_cm-1": 57, "symmetry": "Bu (⊥ b)", "relative_intensity": 0, "raman_active": false, "kinetic_energy": "Ba 69%, Bi 16%"}, {"frequency_cm-1": 60, "symmetry": "Bg", "relative_intensity": null, "raman_active": true, "kinetic_energy": "Bi 41%, Ba 30%, Mo 18%"}, {"frequency_cm-1": 61, "symmetry": "Ag", "relative_intensity": null, "raman_active": true, "kinetic_energy": "Bi 81%"}, {"frequency_cm-1": 65, "symmetry": "Ag", "relative_intensity": null, "raman_active": true, "kinetic_energy": "Bi 70%, Mo 17%"}, {"frequency_cm-1": 66, "symmetry": "Bu (⊥ b)", "relative_intensity": 1, "raman_active": false, "kinetic_energy": "Mo 35%, Bi 26%, O 24%"}, {"frequency_cm-1": 74, "symmetry": "Bg", "relative_intensity": null, "raman_active": true, "kinetic_energy": "Bi 55%, Mo 20%"}, {"frequency_cm-1": 80, "symmetry": "Bu (⊥ b)", "relative_intensity": 4, "raman_active": false, "kinetic_energy": "Ba 52%, O 25%, Mo 18%"}, {"frequency_cm-1": 81, "symmetry": "Ag", "relative_intensity": null, "raman_active": true, "kinetic_energy": "Bi 64%, Mo 18%"}, {"frequency_cm-1": 82, "symmetry": "Bg", "relative_intensity": null, "raman_active": true, "kinetic_energy": "Bi 31%, Ba 26%, O 23%"}, {"frequency_cm-1": 83, "symmetry": "Au (∥ b)", "relative_intensity": 7, "raman_active": false, "kinetic_energy": "Mo 53%, O 24%", "motion": "shifts MoO₄ groups"}, {"frequency_cm-1": 87, "symmetry": "Bu (⊥ b)", "relative_intensity": 13, "raman_active": false, "kinetic_energy": "O 35%, Mo 32%, Bi 30%"}, {"frequency_cm-1": 93, "symmetry": "Au (∥ b)", "relative_intensity": 1, "raman_active": false, "kinetic_energy": "Bi 42%, Mo 29%, O 26%"}, {"frequency_cm-1": 93, "symmetry": "Ag", "relative_intensity": null, "raman_active": true, "kinetic_energy": "Mo 48%, Bi 28%, O 24%", "motion": "shifts MoO₄ groups"}, {"frequency_cm-1": 94, "symmetry": "Bg", "relative_intensity": null, "raman_active": true, "kinetic_energy": "Bi 32%, Mo 28%, Ba 25%"}, {"frequency_cm-1": 101, "symmetry": "Bu (⊥ b)", "relative_intensity": 8, "raman_active": false, "kinetic_energy": "Mo 49%, O 24%, Ba 23%", "motion": "shifts MoO₄ groups"}, {"frequency_cm-1": 104, "symmetry": "Bg", "relative_intensity": null, "raman_active": true, "kinetic_energy": "Mo 53%, O 37%", "motion": "shifts MoO₄ groups"}, {"frequency_cm-1": 107, "symmetry": "Bg", "relative_intensity": null, "raman_active": true, "kinetic_energy": "O 37%, Bi 27%, Mo 26%"}, {"frequency_cm-1": 107, "symmetry": "Bu (⊥ b)", "relative_intensity": 4, "raman_active": false, "kinetic_energy": "O 52%, Mo 27%, Bi 19%", "motion": "shifts MoO₄ groups"}, {"frequency_cm-1": 109, "symmetry": "Ag", "relative_intensity": null, "raman_active": true, "kinetic_energy": "Mo 53%, O 35%", "motion": "shifts MoO₄ groups"}, {"frequency_cm-1": 109, "symmetry": "Au (∥ b)", "relative_intensity": 5, "raman_active": false, "kinetic_energy": "O 45%, Mo 27%, Ba 26%"}, {"frequency_cm-1": 114, "symmetry": "Bg", "relative_intensity": null, "raman_active": true, "kinetic_energy": "Mo 55%, O 44%", "motion": "shifts MoO₄ groups"}, {"frequency_cm-1": 117, "symmetry": "Ag", "relative_intensity": null, "raman_active": true, "kinetic_energy": "O 45%, Mo 43%", "motion": "shifts MoO₄ groups"}, {"frequency_cm-1": 119, "symmetry": "Au (∥ b)", "relative_intensity": 1, "raman_active": false, "kinetic_energy": "O 52%, Mo 38%", "motion": "shifts MoO₄ groups"}, {"frequency_cm-1": 121, "symmetry": "Bg", "relative_intensity": null, "raman_active": true, "kinetic_energy": "O 43%, Mo 40%", "motion": "shifts MoO₄ groups"}, {"frequency_cm-1": 122, "symmetry": "Ag", "relative_intensity": null, "raman_active": true, "kinetic_energy": "Ba 40%, Mo 32%, O 24%"}, {"frequency_cm-1": 124, "symmetry": "Bu (⊥ b)", "relative_intensity": 4, "raman_active": false, "kinetic_energy": "O 81%", "motion": "turns MoO₄ groups"}, {"frequency_cm-1": 127, "symmetry": "Ag", "relative_intensity": null, "raman_active": true, "kinetic_energy": "O 45%, Mo 45%", "motion": "shifts MoO₄ groups"}, {"frequency_cm-1": 129, "symmetry": "Bu (⊥ b)", "relative_intensity": 2, "raman_active": false, "kinetic_energy": "O 47%, Mo 27%, Bi 22%"}, {"frequency_cm-1": 131, "symmetry": "Bu (⊥ b)", "relative_intensity": 5, "raman_active": false, "kinetic_energy": "O 64%, Mo 26%"}, {"frequency_cm-1": 133, "symmetry": "Au (∥ b)", "relative_intensity": 0, "raman_active": false, "kinetic_energy": "O 79%", "motion": "turns MoO₄ groups"}, {"frequency_cm-1": 139, "symmetry": "Au (∥ b)", "relative_intensity": 0, "raman_active": false, "kinetic_energy": "O 50%, Mo 36%"}, {"frequency_cm-1": 140, "symmetry": "Bu (⊥ b)", "relative_intensity": 1, "raman_active": false, "kinetic_energy": "O 54%, Mo 31%"}, {"frequency_cm-1": 143, "symmetry": "Bg", "relative_intensity": null, "raman_active": true, "kinetic_energy": "O 51%, Mo 31%"}, {"frequency_cm-1": 144, "symmetry": "Au (∥ b)", "relative_intensity": 0, "raman_active": false, "kinetic_energy": "Mo 42%, O 30%, Bi 26%"}, {"frequency_cm-1": 146, "symmetry": "Ag", "relative_intensity": null, "raman_active": true, "kinetic_energy": "Mo 50%, O 38%", "motion": "shifts MoO₄ groups"}, {"frequency_cm-1": 148, "symmetry": "Bg", "relative_intensity": null, "raman_active": true, "kinetic_energy": "O 73%, Mo 22%"}, {"frequency_cm-1": 160, "symmetry": "Ag", "relative_intensity": null, "raman_active": true, "kinetic_energy": "O 89%", "motion": "turns MoO₄ groups"}, {"frequency_cm-1": 166, "symmetry": "Au (∥ b)", "relative_intensity": 2, "raman_active": false, "kinetic_energy": "O 49%, Mo 28%, Bi 18%"}, {"frequency_cm-1": 176, "symmetry": "Bg", "relative_intensity": null, "raman_active": true, "kinetic_energy": "O 71%, Mo 27%"}, {"frequency_cm-1": 178, "symmetry": "Ag", "relative_intensity": null, "raman_active": true, "kinetic_energy": "O 86%", "motion": "turns MoO₄ groups"}, {"frequency_cm-1": 179, "symmetry": "Bu (⊥ b)", "relative_intensity": 0, "raman_active": false, "kinetic_energy": "O 67%, Mo 26%"}, {"frequency_cm-1": 184, "symmetry": "Bg", "relative_intensity": null, "raman_active": true, "kinetic_energy": "O 85%", "motion": "turns MoO₄ groups"}, {"frequency_cm-1": 195, "symmetry": "Au (∥ b)", "relative_intensity": 0, "raman_active": false, "kinetic_energy": "O 94%", "motion": "turns MoO₄ groups"}, {"frequency_cm-1": 200, "symmetry": "Bu (⊥ b)", "relative_intensity": 0, "raman_active": false, "kinetic_energy": "O 95%", "motion": "turns MoO₄ groups"}, {"frequency_cm-1": 208, "symmetry": "Bg", "relative_intensity": null, "raman_active": true, "kinetic_energy": "O 89%", "motion": "turns MoO₄ groups"}, {"frequency_cm-1": 210, "symmetry": "Au (∥ b)", "relative_intensity": 0, "raman_active": false, "kinetic_energy": "O 89%", "motion": "turns MoO₄ groups"}, {"frequency_cm-1": 210, "symmetry": "Ag", "relative_intensity": null, "raman_active": true, "kinetic_energy": "O 86%", "motion": "turns MoO₄ groups"}, {"frequency_cm-1": 216, "symmetry": "Ag", "relative_intensity": null, "raman_active": true, "kinetic_energy": "O 84%"}, {"frequency_cm-1": 218, "symmetry": "Ag", "relative_intensity": null, "raman_active": true, "kinetic_energy": "O 88%", "motion": "turns MoO₄ groups"}, {"frequency_cm-1": 219, "symmetry": "Bg", "relative_intensity": null, "raman_active": true, "kinetic_energy": "O 86%", "motion": "turns MoO₄ groups"}, {"frequency_cm-1": 225, "symmetry": "Bu (⊥ b)", "relative_intensity": 0, "raman_active": false, "kinetic_energy": "O 78%, Mo 16%", "motion": "turns MoO₄ groups"}, {"frequency_cm-1": 231, "symmetry": "Bg", "relative_intensity": null, "raman_active": true, "kinetic_energy": "O 84%, Mo 15%", "motion": "turns MoO₄ groups"}, {"frequency_cm-1": 233, "symmetry": "Au (∥ b)", "relative_intensity": 2, "raman_active": false, "kinetic_energy": "O 89%", "motion": "turns MoO₄ groups"}, {"frequency_cm-1": 240, "symmetry": "Bu (⊥ b)", "relative_intensity": 0, "raman_active": false, "kinetic_energy": "O 96%", "motion": "turns MoO₄ groups"}, {"frequency_cm-1": 242, "symmetry": "Ag", "relative_intensity": null, "raman_active": true, "kinetic_energy": "O 92%", "motion": "turns MoO₄ groups"}, {"frequency_cm-1": 255, "symmetry": "Bg", "relative_intensity": null, "raman_active": true, "kinetic_energy": "O 89%", "motion": "bends MoO₄ groups"}, {"frequency_cm-1": 258, "symmetry": "Bu (⊥ b)", "relative_intensity": 4, "raman_active": false, "kinetic_energy": "O 89%", "motion": "bends MoO₄ groups"}, {"frequency_cm-1": 260, "symmetry": "Au (∥ b)", "relative_intensity": 4, "raman_active": false, "kinetic_energy": "O 90%", "motion": "turns MoO₄ groups"}, {"frequency_cm-1": 275, "symmetry": "Ag", "relative_intensity": null, "raman_active": true, "kinetic_energy": "O 88%", "motion": "bends MoO₄ groups"}, {"frequency_cm-1": 279, "symmetry": "Au (∥ b)", "relative_intensity": 6, "raman_active": false, "kinetic_energy": "O 87%", "motion": "bends MoO₄ groups"}, {"frequency_cm-1": 285, "symmetry": "Bu (⊥ b)", "relative_intensity": 4, "raman_active": false, "kinetic_energy": "O 86%", "motion": "bends MoO₄ groups"}, {"frequency_cm-1": 285, "symmetry": "Au (∥ b)", "relative_intensity": 4, "raman_active": false, "kinetic_energy": "O 90%", "motion": "bends MoO₄ groups"}, {"frequency_cm-1": 287, "symmetry": "Bu (⊥ b)", "relative_intensity": 10, "raman_active": false, "kinetic_energy": "O 84%, Mo 16%", "motion": "bends MoO₄ groups"}, {"frequency_cm-1": 293, "symmetry": "Bg", "relative_intensity": null, "raman_active": true, "kinetic_energy": "O 90%", "motion": "bends MoO₄ groups"}, {"frequency_cm-1": 293, "symmetry": "Ag", "relative_intensity": null, "raman_active": true, "kinetic_energy": "O 91%", "motion": "bends MoO₄ groups"}, {"frequency_cm-1": 298, "symmetry": "Au (∥ b)", "relative_intensity": 0, "raman_active": false, "kinetic_energy": "O 96%", "motion": "bends MoO₄ groups"}, {"frequency_cm-1": 306, "symmetry": "Bg", "relative_intensity": null, "raman_active": true, "kinetic_energy": "O 91%", "motion": "bends MoO₄ groups"}, {"frequency_cm-1": 308, "symmetry": "Bu (⊥ b)", "relative_intensity": 7, "raman_active": false, "kinetic_energy": "O 97%", "motion": "bends MoO₄ groups"}, {"frequency_cm-1": 314, "symmetry": "Bg", "relative_intensity": null, "raman_active": true, "kinetic_energy": "O 94%", "motion": "bends MoO₄ groups"}, {"frequency_cm-1": 314, "symmetry": "Ag", "relative_intensity": null, "raman_active": true, "kinetic_energy": "O 95%", "motion": "bends MoO₄ groups"}, {"frequency_cm-1": 325, "symmetry": "Au (∥ b)", "relative_intensity": 0, "raman_active": false, "kinetic_energy": "O 95%", "motion": "bends MoO₄ groups"}, {"frequency_cm-1": 334, "symmetry": "Bu (⊥ b)", "relative_intensity": 4, "raman_active": false, "kinetic_energy": "O 94%", "motion": "bends MoO₄ groups"}, {"frequency_cm-1": 335, "symmetry": "Ag", "relative_intensity": null, "raman_active": true, "kinetic_energy": "O 98%", "motion": "bends MoO₄ groups"}, {"frequency_cm-1": 337, "symmetry": "Bg", "relative_intensity": null, "raman_active": true, "kinetic_energy": "O 99%", "motion": "bends MoO₄ groups"}, {"frequency_cm-1": 349, "symmetry": "Bu (⊥ b)", "relative_intensity": 6, "raman_active": false, "kinetic_energy": "O 95%", "motion": "bends MoO₄ groups"}, {"frequency_cm-1": 355, "symmetry": "Ag", "relative_intensity": null, "raman_active": true, "kinetic_energy": "O 94%", "motion": "bends MoO₄ groups"}, {"frequency_cm-1": 356, "symmetry": "Bg", "relative_intensity": null, "raman_active": true, "kinetic_energy": "O 98%", "motion": "bends MoO₄ groups"}, {"frequency_cm-1": 364, "symmetry": "Au (∥ b)", "relative_intensity": 0, "raman_active": false, "kinetic_energy": "O 95%", "motion": "bends MoO₄ groups"}, {"frequency_cm-1": 364, "symmetry": "Bu (⊥ b)", "relative_intensity": 2, "raman_active": false, "kinetic_energy": "O 94%", "motion": "bends MoO₄ groups"}, {"frequency_cm-1": 366, "symmetry": "Ag", "relative_intensity": null, "raman_active": true, "kinetic_energy": "O 96%", "motion": "bends MoO₄ groups"}, {"frequency_cm-1": 367, "symmetry": "Au (∥ b)", "relative_intensity": 1, "raman_active": false, "kinetic_energy": "O 93%", "motion": "bends MoO₄ groups"}, {"frequency_cm-1": 368, "symmetry": "Bg", "relative_intensity": null, "raman_active": true, "kinetic_energy": "O 95%", "motion": "bends MoO₄ groups"}, {"frequency_cm-1": 373, "symmetry": "Au (∥ b)", "relative_intensity": 1, "raman_active": false, "kinetic_energy": "O 94%", "motion": "bends MoO₄ groups"}, {"frequency_cm-1": 376, "symmetry": "Ag", "relative_intensity": null, "raman_active": true, "kinetic_energy": "O 95%", "motion": "bends MoO₄ groups"}, {"frequency_cm-1": 385, "symmetry": "Au (∥ b)", "relative_intensity": 7, "raman_active": false, "kinetic_energy": "O 94%", "motion": "bends MoO₄ groups"}, {"frequency_cm-1": 387, "symmetry": "Bu (⊥ b)", "relative_intensity": 5, "raman_active": false, "kinetic_energy": "O 93%", "motion": "bends MoO₄ groups"}, {"frequency_cm-1": 388, "symmetry": "Bg", "relative_intensity": null, "raman_active": true, "kinetic_energy": "O 96%", "motion": "bends MoO₄ groups"}, {"frequency_cm-1": 390, "symmetry": "Ag", "relative_intensity": null, "raman_active": true, "kinetic_energy": "O 96%", "motion": "bends MoO₄ groups"}, {"frequency_cm-1": 392, "symmetry": "Ag", "relative_intensity": null, "raman_active": true, "kinetic_energy": "O 96%", "motion": "bends MoO₄ groups"}, {"frequency_cm-1": 393, "symmetry": "Bg", "relative_intensity": null, "raman_active": true, "kinetic_energy": "O 95%", "motion": "bends MoO₄ groups"}, {"frequency_cm-1": 400, "symmetry": "Bg", "relative_intensity": null, "raman_active": true, "kinetic_energy": "O 95%", "motion": "bends MoO₄ groups"}, {"frequency_cm-1": 402, "symmetry": "Bu (⊥ b)", "relative_intensity": 0, "raman_active": false, "kinetic_energy": "O 94%", "motion": "bends MoO₄ groups"}, {"frequency_cm-1": 403, "symmetry": "Ag", "relative_intensity": null, "raman_active": true, "kinetic_energy": "O 96%", "motion": "bends MoO₄ groups"}, {"frequency_cm-1": 408, "symmetry": "Au (∥ b)", "relative_intensity": 2, "raman_active": false, "kinetic_energy": "O 95%", "motion": "bends MoO₄ groups"}, {"frequency_cm-1": 430, "symmetry": "Bu (⊥ b)", "relative_intensity": 0, "raman_active": false, "kinetic_energy": "O 98%", "motion": "bends MoO₄ groups"}, {"frequency_cm-1": 433, "symmetry": "Au (∥ b)", "relative_intensity": 0, "raman_active": false, "kinetic_energy": "O 97%", "motion": "bends MoO₄ groups"}, {"frequency_cm-1": 668, "symmetry": "Bg", "relative_intensity": null, "raman_active": true, "kinetic_energy": "O 77%, Mo 23%", "motion": "stretches Mo–O antisymmetrically"}, {"frequency_cm-1": 669, "symmetry": "Ag", "relative_intensity": null, "raman_active": true, "kinetic_energy": "O 77%, Mo 23%", "motion": "stretches Mo–O antisymmetrically"}, {"frequency_cm-1": 670, "symmetry": "Bu (⊥ b)", "relative_intensity": 100, "raman_active": false, "kinetic_energy": "O 77%, Mo 22%", "motion": "stretches Mo–O antisymmetrically"}, {"frequency_cm-1": 677, "symmetry": "Au (∥ b)", "relative_intensity": 25, "raman_active": false, "kinetic_energy": "O 77%, Mo 23%", "motion": "stretches Mo–O antisymmetrically"}, {"frequency_cm-1": 686, "symmetry": "Bu (⊥ b)", "relative_intensity": 11, "raman_active": false, "kinetic_energy": "O 79%, Mo 21%", "motion": "stretches Mo–O antisymmetrically"}, {"frequency_cm-1": 687, "symmetry": "Au (∥ b)", "relative_intensity": 55, "raman_active": false, "kinetic_energy": "O 78%, Mo 22%", "motion": "stretches Mo–O antisymmetrically"}, {"frequency_cm-1": 689, "symmetry": "Ag", "relative_intensity": null, "raman_active": true, "kinetic_energy": "O 77%, Mo 23%", "motion": "stretches Mo–O antisymmetrically"}, {"frequency_cm-1": 690, "symmetry": "Bg", "relative_intensity": null, "raman_active": true, "kinetic_energy": "O 76%, Mo 23%", "motion": "stretches Mo–O antisymmetrically"}, {"frequency_cm-1": 718, "symmetry": "Bg", "relative_intensity": null, "raman_active": true, "kinetic_energy": "O 79%, Mo 20%", "motion": "stretches Mo–O antisymmetrically"}, {"frequency_cm-1": 720, "symmetry": "Ag", "relative_intensity": null, "raman_active": true, "kinetic_energy": "O 79%, Mo 21%", "motion": "stretches Mo–O antisymmetrically"}, {"frequency_cm-1": 736, "symmetry": "Bu (⊥ b)", "relative_intensity": 85, "raman_active": false, "kinetic_energy": "O 82%, Mo 18%", "motion": "stretches Mo–O antisymmetrically"}, {"frequency_cm-1": 746, "symmetry": "Bu (⊥ b)", "relative_intensity": 17, "raman_active": false, "kinetic_energy": "O 80%, Mo 20%", "motion": "stretches Mo–O antisymmetrically"}, {"frequency_cm-1": 748, "symmetry": "Au (∥ b)", "relative_intensity": 0, "raman_active": false, "kinetic_energy": "O 82%, Mo 18%", "motion": "stretches Mo–O antisymmetrically"}, {"frequency_cm-1": 776, "symmetry": "Bg", "relative_intensity": null, "raman_active": true, "kinetic_energy": "O 84%, Mo 16%", "motion": "stretches Mo–O antisymmetrically"}, {"frequency_cm-1": 779, "symmetry": "Au (∥ b)", "relative_intensity": 37, "raman_active": false, "kinetic_energy": "O 82%, Mo 18%", "motion": "stretches Mo–O antisymmetrically"}, {"frequency_cm-1": 781, "symmetry": "Ag", "relative_intensity": null, "raman_active": true, "kinetic_energy": "O 85%, Mo 15%", "motion": "stretches Mo–O"}, {"frequency_cm-1": 815, "symmetry": "Bu (⊥ b)", "relative_intensity": 22, "raman_active": false, "kinetic_energy": "O 89%", "motion": "stretches Mo–O"}, {"frequency_cm-1": 846, "symmetry": "Bg", "relative_intensity": null, "raman_active": true, "kinetic_energy": "O 94%", "motion": "stretches Mo–O"}, {"frequency_cm-1": 847, "symmetry": "Au (∥ b)", "relative_intensity": 4, "raman_active": false, "kinetic_energy": "O 93%", "motion": "stretches Mo–O"}, {"frequency_cm-1": 848, "symmetry": "Ag", "relative_intensity": null, "raman_active": true, "kinetic_energy": "O 94%", "motion": "stretches Mo–O"}, {"frequency_cm-1": 897, "symmetry": "Bu (⊥ b)", "relative_intensity": 16, "raman_active": false, "kinetic_energy": "O 80%, Mo 20%", "motion": "stretches Mo–O antisymmetrically"}, {"frequency_cm-1": 897, "symmetry": "Bg", "relative_intensity": null, "raman_active": true, "kinetic_energy": "O 80%, Mo 20%", "motion": "stretches Mo–O antisymmetrically"}, {"frequency_cm-1": 904, "symmetry": "Ag", "relative_intensity": null, "raman_active": true, "kinetic_energy": "O 79%, Mo 21%", "motion": "stretches Mo–O antisymmetrically"}, {"frequency_cm-1": 904, "symmetry": "Au (∥ b)", "relative_intensity": 21, "raman_active": false, "kinetic_energy": "O 79%, Mo 21%", "motion": "stretches Mo–O antisymmetrically"}, {"frequency_cm-1": 942, "symmetry": "Bu (⊥ b)", "relative_intensity": 24, "raman_active": false, "kinetic_energy": "O 90%", "motion": "stretches Mo–O"}, {"frequency_cm-1": 943, "symmetry": "Au (∥ b)", "relative_intensity": 2, "raman_active": false, "kinetic_energy": "O 93%", "motion": "stretches Mo–O"}, {"frequency_cm-1": 944, "symmetry": "Ag", "relative_intensity": null, "raman_active": true, "kinetic_energy": "O 93%", "motion": "stretches Mo–O"}, {"frequency_cm-1": 945, "symmetry": "Bu (⊥ b)", "relative_intensity": 8, "raman_active": false, "kinetic_energy": "O 95%", "motion": "stretches Mo–O"}, {"frequency_cm-1": 946, "symmetry": "Bg", "relative_intensity": null, "raman_active": true, "kinetic_energy": "O 93%", "motion": "stretches Mo–O"}, {"frequency_cm-1": 972, "symmetry": "Au (∥ b)", "relative_intensity": 0, "raman_active": false, "kinetic_energy": "O 86%", "motion": "stretches Mo–O"}, {"frequency_cm-1": 972, "symmetry": "Ag", "relative_intensity": null, "raman_active": true, "kinetic_energy": "O 85%", "motion": "stretches Mo–O"}, {"frequency_cm-1": 975, "symmetry": "Bg", "relative_intensity": null, "raman_active": true, "kinetic_energy": "O 86%", "motion": "stretches Mo–O"}]}, "structure": {"cell": {"a": 5.324, "b": 12.87, "c": 19.54, "beta": 91.58}, "sites": [["Ba", "4e", 0, 0.0291, 0.25], ["Bi", "8f", 0.0023, 0.1489, 0.4615], ["Mo", "8f", 0.003, 0.2609, 0.8483], ["Mo", "8f", 0.0185, 0.4415, 0.0915], ["O", "8f", 0.1173, 0.4178, 0.3317], ["O", "8f", 0.1197, 0.1419, 0.8232], ["O", "8f", 0.1501, 0.3279, 0.049], ["O", "8f", 0.1645, 0.246, 0.5715], ["O", "8f", 0.2082, 0.307, 0.713], ["O", "8f", 0.2366, 0.149, 0.1368], ["O", "8f", 0.2351, 0.4856, 0.4641], ["O", "8f", 0.2455, 0.4578, 0.6063]], "relaxed_in": "r²SCAN", "starting_structure": "a calculated one from the Materials Project"}, "ground_state": {"method": "r²SCAN", "program": "dft", "energy_above_hull_meV_per_atom": 0, "magnetic_order": "none"}, "notes_on_the_results": {"notes": ["The second strongest line, at 736 cm⁻¹, is 85% as strong as the strongest, so a small error could make them change places.", "The Born charges, as means over directions and each element's atoms, are 3.40 for Ba, 5.26 for Bi, 4.76 for Mo and −2.06 for O. A line's dipole needn't follow from the mean Born charges, since their principal values run from 2.68 to 3.88 for Ba, from 4.00 to 6.10 for Bi, from 3.75 to 5.62 for Mo and from −4.66 to −0.63 for O.", "The remaining notes are on the crystal's structure and ground state.", "The ground state's band edges weren't searched for again with spin–orbit coupling, so its gap with that may be too wide.", "Without spin–orbit coupling, a wide gap in r²SCAN of an oxide of Bi is typically within about 10% of the measured edge of absorption."]}, "run_times": {"this_property": ["r²SCAN DFPT Γ-point phonons, permittivity and Born charges with their ground state (46 atoms, 24 k-points, further k-points of its own for the field's response): 4.2 min on 16 vCPUs (AMD EPYC)."]}}